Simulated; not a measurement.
{"formula": "ZnMnF4", "space_group": "Cc", "property": "refractive index and optical absorption", "method": {"name": "r²SCAN+U by independent particles, moved to HSE06's gap, without excitons, local fields, phonons or spin–orbit coupling", "program": "dft", "known_error": "We have no test on magnets, and in our tests on 54 other crystals with direct gaps over 1.2 eV, it missed the refractive index measured below the gap by 3% on average."}, "notes": ["In a magnet one shift for all transitions is crude, and those within an ion's own shell, which colour many such crystals, are missing.", "The onsets share the error of HSE06's gap. We have no test on such salts of divalent manganese, and in our tests on ten ionic halides without moments, to which it gave 4 to 6 eV, HSE06 was 1.1 to 2.6 eV narrower than the measured band gap.", "The remaining notes are on the crystal's structure and ground state.", "In our tests on five chlorides and bromides, the gap in r²SCAN with a U was up to 1.5 eV too narrow. We have tested no fluoride, whose gap may be several eV too narrow.", "r²SCAN+U can choose the wrong magnetic order, or give one to a crystal that really has none."], "structure": {"cell": {"a": 11.104, "b": 5.285, "c": 5.126, "beta": 112.26}, "sites": [["Zn", "4a", 0, 0.2049, 0], ["Mn", "4a", 0.2447, 0.2375, 0.7686], ["F", "4a", 0.12, 0.0572, 0.3917], ["F", "4a", 0.1421, 0.4306, 0.9992], ["F", "4a", 0.3678, 0.0923, 0.5631], ["F", "4a", 0.3992, 0.405, 0.0909]], "relaxed_in": "r²SCAN+U (U = 1.7 eV on Mn)", "starting_structure": "a calculated one from the Materials Project"}, "values": {"refractive_index_at_long_wavelengths": 1.53, "electronic_permittivity": 2.35, "refractive_index_at_589_nm": 1.55, "refractive_index_at_589_nm_by_polarisation": {"along b": 1.54, "nearly perpendicular to the ab plane": 1.54, "at 8° from a": 1.55}, "birefringence_at_long_wavelengths": 0.015, "birefringence_at_589_nm": 0.016, "abbe_number": 72, "onset_of_direct_absorption_at_1_per_μm_eV": 5.86, "onset_above_band_gap_eV": 1.24, "onset_of_direct_absorption_at_10_per_μm_eV": 7.45, "direct_absorption_at_589_nm_per_μm": 0, "efficiency_of_an_ideal_solar_cell_0.5_μm_thick_by_direct_absorption_percent": 0.0}, "ground_state": {"method": "r²SCAN+U", "program": "dft", "energy_above_hull_meV_per_atom": 49, "magnetic_order": "antiferromagnetic"}, "notes_on_the_results": {"notes": ["Every transition is moved up by 1.22 eV, which makes the least direct gap 4.82 eV, as in HSE06. The band gap in HSE06 is 4.61 eV, and without phonons nothing is absorbed between the two.", "The transition across r²SCAN+U's least direct gap, at Γ, is forbidden or nearly so: its Kane energy 2|p|²/m is under 0.01 eV. The first transition at that point whose mean Kane energy is 1 eV or more lies 2.30 eV higher.", "Direct absorption that is under 1 per μm, but can still matter in a thick piece, begins at the least direct gap of 4.82 eV.", "Some polarisation reaches 1 per μm at 5.74 eV, and at 5.97 eV all of them do, a spread of 0.23 eV. The first polarisation lies at 49° from c and the last at 27° from a, 89° apart.", "The remaining notes are on the crystal's structure and ground state.", "The crystal's relaxation began in space group P1 with 12 atoms in the primitive cell, and ended within 0.03 Å of the higher symmetry of space group Cc.", "Another structure of this formula, one from Alexandria in space group P2_1/c, lies 46 meV per atom below the crystal."]}, "run_times": {"this_property": ["HSE06 single point with band energies (12 atoms, 45 k-points, bands at 9 k-points, spin-polarised): 23 s on 16 vCPUs (AMD EPYC).", "r²SCAN+U single point with independent-particle optics (12 atoms, 288 k-points, 144-point k-mesh for the optics, 98 bands, k·p interpolation between the k-points, spin-polarised): 63 s on 16 vCPUs (Intel Xeon).", "r²SCAN+U single point with independent-particle optics (12 atoms, 288 k-points, 1 k-point for the optics, 30 empty bands, spin-polarised): 33 s on 16 vCPUs (AMD EPYC).", "Together these used 32 vCPU-minutes."]}}